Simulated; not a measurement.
{"formula": "Ba2AgSe3", "space_group": "Cmcm", "property": "electric field gradients and quadrupole couplings", "method": {"name": "r²SCAN+rVV10", "program": "dft", "known_error": "In our tests on 74 crystals, 83 quadrupole couplings of various elements lay typically 10% from the measured ones, and within 25% four times in five, though small ones can be far off."}, "notes": ["The gradients are for atoms at rest. Vzz is the tensor's principal value of largest size. A coupling is the size of eQVzz/h, for the isotope's tabulated quadrupole moment Q (Stone, IAEA, INDC(NDS)-0833, 2021). A site's number counts its element's sites in the structure's order."], "caution": "Some of these results are doubtful; see the notes after them.", "values": {"sites": {"Ag": {"Vzz_1e21_V_per_m2": -2.79, "asymmetry": 0.24}, "Ba1": {"Vzz_1e21_V_per_m2": -4.71, "asymmetry": 0.28, "Vzz_axis": "at 37° to its shortest bond (to Se)", "isotope": "137Ba", "quadrupole_coupling_size_MHz": 26.9, "highest_NQR_line_MHz": 13.6}, "Ba2": {"Vzz_1e21_V_per_m2": -7.58, "asymmetry": 0.33, "Vzz_axis": "along a", "isotope": "137Ba", "quadrupole_coupling_size_MHz": 43.3, "highest_NQR_line_MHz": 22.0}, "Se1": {"Vzz_1e21_V_per_m2": -15.1, "asymmetry": 0.51}, "Se2": {"Vzz_1e21_V_per_m2": 27.4, "asymmetry": 0.08}}}, "structure": {"cell": {"a": 4.541, "b": 13.227, "c": 12.352}, "sites": [["Ag", "4c", 0, 0.4639, 0.25], ["Ba", "4a", 0, 0, 0], ["Ba", "4c", 0, 0.7456, 0.25], ["Se", "4c", 0, 0.0634, 0.25], ["Se", "8f", 0, 0.3386, 0.0824]], "relaxed_in": "r²SCAN+rVV10", "starting_structure": "a calculated one from the Alexandria database"}, "ground_state": {"method": "r²SCAN+rVV10", "program": "dft", "energy_above_hull_meV_per_atom": 119, "magnetic_order": "none"}, "notes_on_the_results": {"notes": ["At Ag, Se1 and Se2, a coarser mesh of k-points may change the gradient by up to a quarter, or by 0.04 × 10²¹ V/m² where it is small."]}, "run_times": {"this_property": ["r²SCAN+rVV10 single point with electric field gradients, 2 runs (12 atoms): 16 s (288 k-points) and 33 s (576 k-points) on 16 vCPUs (Intel Xeon)."]}}